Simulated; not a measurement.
{"material": "amorphous La₀.₈P₀.₂O₁.₇ on 4H-SiC", "family": "amorphous insulators on GaN and silicon carbide", "design": {"channel": "4H-SiC", "host": "La", "guest": "P", "share": 0.2, "nitrogen": 0}, "what": "one periodic stack of amorphous La₀.₈P₀.₂O₁.₇ and 4H-SiC(0001), with two interfaces", "formula": "La27C120H24O70P7Si120", "method": "Quenched from the melt with the learned potential PET-MAD, and partly relaxed in r²SCAN with the channel's inner planes held. The barriers use this stack's line-up, HSE06 edges for the channel, and dielectric-dependent PBE0 edges for the vibrating glass. The channel is two mirrored halves, whose backs are capped with hydrogen and face each other across a gap.", "check_against_measurements": {"summary": "Barriers for holes were compared with 18 photoemission values from three groups, mostly of simple oxides on GaN. A change of insulator within one group's values was 0.63 eV off, against 1.03 eV for predicting no change, but among the metal oxides alone it was hardly better than predicting no change. Barriers for electrons failed the same check (1.6 eV off, no better than no change), and oxynitrides, the interface's own dipole and the other properties are unchecked.", "properties": {"barrier for holes": {"bar": "missed, with an error in a change of 0.63 eV, where 0.5 was allowed and predicting no change gives 1.03", "least_change_taken_as_resolved": "0.65 eV"}}, "failed": {"barrier for electrons": "an error in a change of 1.63 eV, against a bar of 0.50 and 1.60 for predicting no change"}}, "known_limit": "Against 12 measured cases on GaN and SiC, ten of this method's conduction edges were within about 0.8 eV, as often high as low. MgO's was about 3 eV too low, and that of an oxide of Al and Ti 1.5 eV too high. So a change in the barrier for electrons between insulators was no better than predicting none.", "caveats": ["By our own rule, a cell is partly crystallised if its cations' strongest Bragg peak is over half a perfect crystal's. Glassy ones have 0.15 to 0.4 of it, and some lie between.", "The hybrid's gaps of these glasses can miss those of real films by about 2 eV either way. Silica's is 9.9 eV against a measured 8.9 (Afanas'ev and Stesmans, 2000), and MgO's barriers on GaN are 2.3 eV for holes and 0.1 for electrons, against a measured 1.2 and 2.8 (Supardan and colleagues, 2019)."], "quench_ps": 13.8, "partly_crystallised": false, "strongest_bragg_peak_of_the_cations": 0.237, "barriers_ev": {"electrons": 1.712, "holes": 1.025}, "r2scan_gap_at_one_k_point_ev": 0.021, "largest_force_left_ev_angstrom": 0.113, "structure_from_learned_potential": {"lattice_angstrom": [[9.228, 5.328, 0.0], [-9.228, 5.328, 0.0], [0.0, 0.0, 46.976]], "sites_fractional": [["Si", 0.9995, 0.4974, 0.5834], ["Si", 0.1674, 0.8337, 0.586], ["Si", 0.0008, 0.0041, 0.5836], ["Si", 0.1686, 0.3371, 0.5843], ["Si", 0.3415, 0.6719, 0.5848], ["Si", 0.3329, 0.1671, 0.5836], ["Si", 0.5035, 0.4992, 0.5824], ["Si", 0.6726, 0.8344, 0.5828], ["Si", 0.4994, 0.0005, 0.5842], ["Si", 0.6664, 0.3339, 0.5817], ["Si", 0.8288, 0.6599, 0.5814], ["Si", 0.8322, 0.1639, 0.584], ["C", 0.1697, 0.6681, 0.5711], ["C", 0.3319, 0.9989, 0.5704], ["C", 0.168, 0.1692, 0.57], ["C", 0.3374, 0.5026, 0.5708], ["C", 0.5049, 0.8369, 0.5701], ["C", 0.4995, 0.3321, 0.569], ["C", 0.6667, 0.6654, 0.5687], ["C", 0.8353, 0.0009, 0.569], ["C", 0.6662, 0.1668, 0.5704], ["C", 0.8336, 0.498, 0.5686], ["C", 0.9988, 0.8318, 0.5715], ["C", 0.9998, 0.3316, 0.5699], ["Si", 0.1676, 0.6674, 0.5307], ["Si", 0.3327, 0.9992, 0.5304], ["Si", 0.1667, 0.1673, 0.5301], ["Si", 0.3338, 0.5005, 0.5303], ["Si", 0.5005, 0.834, 0.5302], ["Si", 0.4994, 0.3328, 0.5294], ["Si", 0.6664, 0.6665, 0.5292], ["Si", 0.8339, 0.0005, 0.5297], ["Si", 0.6665, 0.1665, 0.5301], ["Si", 0.8335, 0.4995, 0.5292], ["Si", 0.0001, 0.8331, 0.5305], ["Si", 0.9999, 0.3327, 0.5301], ["C", 0.1667, 0.5, 0.5165], ["C", 0.3333, 0.8333, 0.5165], ["C", 0.1667, 1.0, 0.5165], ["C", 0.3333, 0.3333, 0.5165], ["C", 0.5, 0.6667, 0.5165], ["C", 0.5, 0.1667, 0.5165], ["C", 0.6667, 0.5, 0.5165], ["C", 0.8333, 0.8333, 0.5165], ["C", 0.6667, 1.0, 0.5165], ["C", 0.8333, 0.3333, 0.5165], ["C", 0.0, 0.6667, 0.5165], ["C", 0.0, 0.1667, 0.5165], ["Si", 0.1667, 0.5, 0.4762], ["Si", 0.3333, 0.8333, 0.4762], ["Si", 0.1667, 1.0, 0.4762], ["Si", 0.3333, 0.3333, 0.4762], ["Si", 0.5, 0.6667, 0.4762], ["Si", 0.5, 0.1667, 0.4762], ["Si", 0.6667, 0.5, 0.4762], ["Si", 0.8333, 0.8333, 0.4762], ["Si", 0.6667, 1.0, 0.4762], ["Si", 0.8333, 0.3333, 0.4762], ["Si", 0.0, 0.6667, 0.4762], ["Si", 0.0, 0.1667, 0.4762], ["C", 0.1667, 0.6667, 0.4627], ["C", 0.3333, 0.0, 0.4627], ["C", 0.1667, 0.1667, 0.4627], ["C", 0.3333, 0.5, 0.4627], ["C", 0.5, 0.8333, 0.4627], ["C", 0.5, 0.3333, 0.4627], ["C", 0.6667, 0.6667, 0.4627], ["C", 0.8333, 0.0, 0.4627], ["C", 0.6667, 0.1667, 0.4627], ["C", 0.8333, 0.5, 0.4627], ["C", 0.0, 0.8333, 0.4627], ["C", 0.0, 0.3333, 0.4627], ["Si", 0.1667, 0.6667, 0.4226], ["Si", 0.3333, 0.0, 0.4226], ["Si", 0.1667, 0.1667, 0.4226], ["Si", 0.3333, 0.5, 0.4226], ["Si", 0.5, 0.8333, 0.4226], ["Si", 0.5, 0.3333, 0.4226], ["Si", 0.6667, 0.6667, 0.4226], ["Si", 0.8333, 0.0, 0.4226], ["Si", 0.6667, 0.1667, 0.4226], ["Si", 0.8333, 0.5, 0.4226], ["Si", 0.0, 0.8333, 0.4226], ["Si", 0.0, 0.3333, 0.4226], ["C", 1.0, 0.5, 0.4093], ["C", 0.1667, 0.8333, 0.4093], ["C", 0.0, 0.0, 0.4093], ["C", 0.1667, 0.3333, 0.4093], ["C", 0.3333, 0.6667, 0.4093], ["C", 0.3333, 0.1667, 0.4093], ["C", 0.5, 0.5, 0.4093], ["C", 0.6667, 0.8333, 0.4093], ["C", 0.5, 1.0, 0.4093], ["C", 0.6667, 0.3333, 0.4093], ["C", 0.8333, 0.6667, 0.4093], ["C", 0.8333, 0.1667, 0.4093], ["Si", 1.0, 0.5, 0.369], ["Si", 0.1667, 0.8333, 0.369], ["Si", 0.0, 0.0, 0.369], ["Si", 0.1667, 0.3333, 0.369], ["Si", 0.3333, 0.6667, 0.369], ["Si", 0.3333, 0.1667, 0.369], ["Si", 0.5, 0.5, 0.369], ["Si", 0.6667, 0.8333, 0.369], ["Si", 0.5, 1.0, 0.369], ["Si", 0.6667, 0.3333, 0.369], ["Si", 0.8333, 0.6667, 0.369], ["Si", 0.8333, 0.1667, 0.369], ["C", 0.1667, 0.6667, 0.3555], ["C", 0.3333, 0.0, 0.3555], ["C", 0.1667, 0.1667, 0.3555], ["C", 0.3333, 0.5, 0.3555], ["C", 0.5, 0.8333, 0.3555], ["C", 0.5, 0.3333, 0.3555], ["C", 0.6667, 0.6667, 0.3555], ["C", 0.8333, 0.0, 0.3555], ["C", 0.6667, 0.1667, 0.3555], ["C", 0.8333, 0.5, 0.3555], ["C", 0.0, 0.8333, 0.3555], ["C", 0.0, 0.3333, 0.3555], ["H", 0.1667, 0.6667, 0.3328], ["H", 0.3333, 0.0, 0.3328], ["H", 0.1667, 0.1667, 0.3328], ["H", 0.3333, 0.5, 0.3328], ["H", 0.5, 0.8333, 0.3328], ["H", 0.5, 0.3333, 0.3328], ["H", 0.6667, 0.6667, 0.3328], ["H", 0.8333, 0.0, 0.3328], ["H", 0.6667, 0.1667, 0.3328], ["H", 0.8333, 0.5, 0.3328], ["H", 0.0, 0.8333, 0.3328], ["H", 0.0, 0.3333, 0.3328], ["Si", 0.0032, 0.5021, 0.9983], ["Si", 0.1673, 0.8304, 0.9993], ["Si", 0.9986, 0.9996, 0.9984], ["Si", 0.1683, 0.3346, 0.9974], ["Si", 0.336, 0.6692, 0.0002], ["Si", 0.3322, 0.1668, 0.9977], ["Si", 0.5034, 0.5078, 0.9986], ["Si", 0.6657, 0.8454, 0.0006], ["Si", 0.4976, 1.0, 0.0058], ["Si", 0.6645, 0.3353, 0.9995], ["Si", 0.8348, 0.6669, 0.9986], ["Si", 0.836, 0.1725, 0.9998], ["C", 0.1675, 0.6664, 0.0134], ["C", 0.3303, 0.0014, 0.0135], ["C", 0.1664, 0.1664, 0.0119], ["C", 0.3344, 0.501, 0.0126], ["C", 0.4985, 0.8342, 0.0155], ["C", 0.4983, 0.3357, 0.0122], ["C", 0.6698, 0.6745, 0.0123], ["C", 0.8362, 0.0058, 0.0134], ["C", 0.6675, 0.1697, 0.0137], ["C", 0.8339, 0.5003, 0.0125], ["C", 0.0008, 0.8339, 0.0124], ["C", 0.0028, 0.3366, 0.0127], ["Si", 0.1662, 0.6661, 0.0534], ["Si", 0.3324, 0.0003, 0.0539], ["Si", 0.1667, 0.1668, 0.0526], ["Si", 0.3331, 0.4995, 0.053], ["Si", 0.4996, 0.8329, 0.0549], ["Si", 0.4992, 0.3339, 0.0529], ["Si", 0.6674, 0.668, 0.053], ["Si", 0.8346, 0.0012, 0.0535], ["Si", 0.6671, 0.1674, 0.0541], ["Si", 0.8336, 0.5003, 0.053], ["Si", 0.9999, 0.8333, 0.0529], ["Si", 0.001, 0.3342, 0.053], ["C", 0.1667, 0.5, 0.0669], ["C", 0.3333, 0.8333, 0.0669], ["C", 0.1667, 1.0, 0.0669], ["C", 0.3333, 0.3333, 0.0669], ["C", 0.5, 0.6667, 0.0669], ["C", 0.5, 0.1667, 0.0669], ["C", 0.6667, 0.5, 0.0669], ["C", 0.8333, 0.8333, 0.0669], ["C", 0.6667, 1.0, 0.0669], ["C", 0.8333, 0.3333, 0.0669], ["C", 0.0, 0.6667, 0.0669], ["C", 0.0, 0.1667, 0.0669], ["Si", 0.1667, 0.5, 0.1072], ["Si", 0.3333, 0.8333, 0.1072], ["Si", 0.1667, 1.0, 0.1072], ["Si", 0.3333, 0.3333, 0.1072], ["Si", 0.5, 0.6667, 0.1072], ["Si", 0.5, 0.1667, 0.1072], ["Si", 0.6667, 0.5, 0.1072], ["Si", 0.8333, 0.8333, 0.1072], ["Si", 0.6667, 1.0, 0.1072], ["Si", 0.8333, 0.3333, 0.1072], ["Si", 0.0, 0.6667, 0.1072], ["Si", 0.0, 0.1667, 0.1072], ["C", 0.1667, 0.6667, 0.1206], ["C", 0.3333, 0.0, 0.1206], ["C", 0.1667, 0.1667, 0.1206], ["C", 0.3333, 0.5, 0.1206], ["C", 0.5, 0.8333, 0.1206], ["C", 0.5, 0.3333, 0.1206], ["C", 0.6667, 0.6667, 0.1206], ["C", 0.8333, 0.0, 0.1206], ["C", 0.6667, 0.1667, 0.1206], ["C", 0.8333, 0.5, 0.1206], ["C", 0.0, 0.8333, 0.1206], ["C", 0.0, 0.3333, 0.1206], ["Si", 0.1667, 0.6667, 0.1608], ["Si", 0.3333, 0.0, 0.1608], ["Si", 0.1667, 0.1667, 0.1608], ["Si", 0.3333, 0.5, 0.1608], ["Si", 0.5, 0.8333, 0.1608], ["Si", 0.5, 0.3333, 0.1608], ["Si", 0.6667, 0.6667, 0.1608], ["Si", 0.8333, 0.0, 0.1608], ["Si", 0.6667, 0.1667, 0.1608], ["Si", 0.8333, 0.5, 0.1608], ["Si", 0.0, 0.8333, 0.1608], ["Si", 0.0, 0.3333, 0.1608], ["C", 1.0, 0.5, 0.1741], ["C", 0.1667, 0.8333, 0.1741], ["C", 0.0, 0.0, 0.1741], ["C", 0.1667, 0.3333, 0.1741], ["C", 0.3333, 0.6667, 0.1741], ["C", 0.3333, 0.1667, 0.1741], ["C", 0.5, 0.5, 0.1741], ["C", 0.6667, 0.8333, 0.1741], ["C", 0.5, 1.0, 0.1741], ["C", 0.6667, 0.3333, 0.1741], ["C", 0.8333, 0.6667, 0.1741], ["C", 0.8333, 0.1667, 0.1741], ["Si", 1.0, 0.5, 0.2144], ["Si", 0.1667, 0.8333, 0.2144], ["Si", 0.0, 0.0, 0.2144], ["Si", 0.1667, 0.3333, 0.2144], ["Si", 0.3333, 0.6667, 0.2144], ["Si", 0.3333, 0.1667, 0.2144], ["Si", 0.5, 0.5, 0.2144], ["Si", 0.6667, 0.8333, 0.2144], ["Si", 0.5, 1.0, 0.2144], ["Si", 0.6667, 0.3333, 0.2144], ["Si", 0.8333, 0.6667, 0.2144], ["Si", 0.8333, 0.1667, 0.2144], ["C", 0.1667, 0.6667, 0.2278], ["C", 0.3333, 0.0, 0.2278], ["C", 0.1667, 0.1667, 0.2278], ["C", 0.3333, 0.5, 0.2278], ["C", 0.5, 0.8333, 0.2278], ["C", 0.5, 0.3333, 0.2278], ["C", 0.6667, 0.6667, 0.2278], ["C", 0.8333, 0.0, 0.2278], ["C", 0.6667, 0.1667, 0.2278], ["C", 0.8333, 0.5, 0.2278], ["C", 0.0, 0.8333, 0.2278], ["C", 0.0, 0.3333, 0.2278], ["H", 0.1667, 0.6667, 0.2506], ["H", 0.3333, 0.0, 0.2506], ["H", 0.1667, 0.1667, 0.2506], ["H", 0.3333, 0.5, 0.2506], ["H", 0.5, 0.8333, 0.2506], ["H", 0.5, 0.3333, 0.2506], ["H", 0.6667, 0.6667, 0.2506], ["H", 0.8333, 0.0, 0.2506], ["H", 0.6667, 0.1667, 0.2506], ["H", 0.8333, 0.5, 0.2506], ["H", 0.0, 0.8333, 0.2506], ["H", 0.0, 0.3333, 0.2506], ["O", 0.3666, 0.9189, 0.9149], ["P", 0.7466, 0.1896, 0.6905], ["La", 0.9797, 0.171, 0.9312], ["O", 0.1176, 0.7428, 0.7355], ["La", 0.9398, 0.8269, 0.6518], ["La", 0.8276, 0.184, 0.7728], ["O", 0.7606, 0.9532, 0.7609], ["La", 0.1477, 0.627, 0.8323], ["O", 0.1776, 0.8278, 0.9651], ["O", 0.2653, 0.0806, 0.8254], ["O", 0.2264, 0.4293, 0.8567], ["La", 0.0002, 0.1965, 0.6498], ["O", 0.5485, 0.3236, 0.8541], ["O", 0.8277, 0.179, 0.9652], ["O", 0.1909, 0.9824, 0.8752], ["O", 0.8223, 0.1461, 0.6181], ["O", 0.6372, 0.0992, 0.84], ["O", 0.1175, 0.7458, 0.7891], ["O", 0.8016, 0.6274, 0.6166], ["O", 0.496, 0.0017, 0.6189], ["La", 0.5795, 0.879, 0.6522], ["O", 0.3321, 0.1546, 0.9628], ["O", 0.423, 0.8009, 0.773], ["P", 0.0248, 0.7223, 0.7629], ["O", 0.7458, 0.0763, 0.9068], ["O", 0.3553, 0.8348, 0.6731], ["O", 0.0493, 0.0403, 0.6794], ["O", 0.3558, 0.6874, 0.9664], ["O", 0.7086, 0.786, 0.8479], ["La", 0.8279, 0.4704, 0.9302], ["O", 0.704, 0.7417, 0.6743], ["O", 0.3595, 0.6857, 0.619], ["La", 0.3353, 0.7409, 0.7198], ["O", 0.9101, 0.9137, 0.9044], ["O", 0.5179, 0.5232, 0.964], ["O", 0.9902, 0.4921, 0.6171], ["O", 0.2279, 0.2833, 0.9004], ["O", 0.0147, 0.8719, 0.8345], ["La", 0.8742, 0.7104, 0.8733], ["P", 0.4104, 0.6521, 0.7797], ["P", 0.66, 0.4852, 0.6332], ["O", 0.3387, 0.1692, 0.6179], ["O", 0.0197, 0.6977, 0.912], ["P", 0.601, 0.6667, 0.7005], ["O", 0.7564, 0.2378, 0.7215], ["O", 0.4477, 0.5522, 0.6912], ["O", 0.9869, 0.991, 0.9633], ["O", 0.0031, 0.0131, 0.618], ["O", 0.6565, 0.324, 0.9649], ["O", 0.9996, 0.6775, 0.6739], ["La", 0.422, 0.9992, 0.802], ["O", 0.6861, 0.5603, 0.9078], ["O", 0.3903, 0.3671, 0.8008], ["La", 0.1367, 0.9389, 0.9279], ["O", 0.5727, 0.2363, 0.9124], ["O", 0.3416, 0.8585, 0.8384], ["La", 0.3644, 0.0482, 0.653], ["O", 0.9367, 0.5487, 0.8558], ["La", 0.8055, 0.8293, 0.7992], ["La", 0.4502, 0.3527, 0.9295], ["O", 0.7082, 0.5507, 0.8128], ["La", 0.5708, 0.4205, 0.7678], ["P", 0.2238, 0.4188, 0.8897], ["La", 0.2223, 0.6656, 0.9295], ["La", 0.1456, 0.2835, 0.8117], ["O", 0.8922, 0.0739, 0.8108], ["O", 0.6557, 0.8756, 0.9669], ["La", 0.4599, 0.0803, 0.8731], ["O", 0.1692, 0.3468, 0.6185], ["O", 0.8929, 0.567, 0.7598], ["La", 0.8868, 0.9595, 0.724], ["O", 0.3188, 0.5824, 0.8062], ["O", 0.6797, 0.6178, 0.721], ["O", 0.396, 0.2937, 0.7356], ["O", 0.5579, 0.6629, 0.7833], ["O", 0.8634, 0.3225, 0.6739], ["O", 0.0827, 0.1201, 0.8521], ["O", 0.5947, 0.1295, 0.6775], ["La", 0.5795, 0.0631, 0.9421], ["O", 0.0228, 0.1953, 0.7422], ["P", 0.1394, 0.0146, 0.8469], ["La", 0.7529, 0.3623, 0.829], ["O", 0.6867, 0.8284, 0.6167], ["La", 0.1613, 0.6185, 0.6498], ["La", 0.2443, 0.3482, 0.7209], ["O", 0.992, 0.3807, 0.8067], ["La", 0.7209, 0.7567, 0.9364], ["O", 0.1655, 0.3276, 0.963], ["O", 0.1507, 0.5324, 0.6994], ["O", 0.0096, 0.5075, 0.9635], ["O", 0.5865, 0.7963, 0.7121], ["O", 0.834, 0.66, 0.9638], ["O", 0.6624, 0.3527, 0.617], ["La", 0.5104, 0.5062, 0.8396], ["O", 0.5301, 0.4951, 0.6174], ["O", 0.3576, 0.5556, 0.901], ["O", 0.9702, 0.8327, 0.7608], ["O", 0.1652, 0.8386, 0.621], ["La", 0.7997, 0.0224, 0.8604], ["O", 0.0829, 0.4095, 0.9012], ["La", 0.9238, 0.5194, 0.7094], ["O", 0.625, 0.2304, 0.785], ["O", 0.7872, 0.0686, 0.6861], ["O", 0.3336, 0.5566, 0.7529]]}, "structure_after_r2scan": {"lattice_angstrom": [[9.228, 5.328, 0.0], [-9.228, 5.328, 0.0], [0.0, 0.0, 46.976]], "sites_fractional": [["Si", 0.9977, 0.4962, 0.5837], ["Si", 0.1661, 0.8329, 0.5863], ["Si", 0.0007, 0.0043, 0.5843], ["Si", 0.1685, 0.3376, 0.585], ["Si", 0.3408, 0.6709, 0.5853], ["Si", 0.3335, 0.1676, 0.5843], ["Si", 0.5025, 0.4987, 0.5826], ["Si", 0.6722, 0.8332, 0.5835], ["Si", 0.4994, 0.9996, 0.5848], ["Si", 0.6658, 0.3335, 0.5821], ["Si", 0.8281, 0.6596, 0.5818], ["Si", 0.8308, 0.163, 0.5843], ["C", 0.1677, 0.666, 0.5714], ["C", 0.3306, 0.9974, 0.5708], ["C", 0.1669, 0.1681, 0.5703], ["C", 0.3357, 0.501, 0.5709], ["C", 0.5034, 0.8351, 0.5704], ["C", 0.4982, 0.3311, 0.5691], ["C", 0.6655, 0.6643, 0.5688], ["C", 0.8339, 0.999, 0.5693], ["C", 0.6646, 0.1658, 0.5706], ["C", 0.8324, 0.4972, 0.5687], ["C", 0.9975, 0.831, 0.5717], ["C", 0.9981, 0.3293, 0.57], ["Si", 0.1677, 0.6675, 0.5309], ["Si", 0.333, 0.9995, 0.5306], ["Si", 0.167, 0.1677, 0.5304], ["Si", 0.334, 0.5006, 0.5304], ["Si", 0.501, 0.8342, 0.5304], ["Si", 0.4996, 0.333, 0.5296], ["Si", 0.6666, 0.6668, 0.5294], ["Si", 0.8341, 0.0006, 0.5299], ["Si", 0.6666, 0.1666, 0.5302], ["Si", 0.8337, 0.4997, 0.5293], ["Si", 0.0001, 0.8334, 0.5306], ["Si", 0.0, 0.3327, 0.5302], ["C", 0.1667, 0.5, 0.5165], ["C", 0.3333, 0.8333, 0.5165], ["C", 0.1667, 1.0, 0.5165], ["C", 0.3333, 0.3333, 0.5165], ["C", 0.5, 0.6667, 0.5165], ["C", 0.5, 0.1667, 0.5165], ["C", 0.6667, 0.5, 0.5165], ["C", 0.8333, 0.8333, 0.5165], ["C", 0.6667, 1.0, 0.5165], ["C", 0.8333, 0.3333, 0.5165], ["C", 0.0, 0.6667, 0.5165], ["C", 0.0, 0.1667, 0.5165], ["Si", 0.1667, 0.5, 0.4762], ["Si", 0.3333, 0.8333, 0.4762], ["Si", 0.1667, 1.0, 0.4762], ["Si", 0.3333, 0.3333, 0.4762], ["Si", 0.5, 0.6667, 0.4762], ["Si", 0.5, 0.1667, 0.4762], ["Si", 0.6667, 0.5, 0.4762], ["Si", 0.8333, 0.8333, 0.4762], ["Si", 0.6667, 1.0, 0.4762], ["Si", 0.8333, 0.3333, 0.4762], ["Si", 0.0, 0.6667, 0.4762], ["Si", 0.0, 0.1667, 0.4762], ["C", 0.1667, 0.6667, 0.4627], ["C", 0.3333, 0.0, 0.4627], ["C", 0.1667, 0.1667, 0.4627], ["C", 0.3333, 0.5, 0.4627], ["C", 0.5, 0.8333, 0.4627], ["C", 0.5, 0.3333, 0.4627], ["C", 0.6667, 0.6667, 0.4627], ["C", 0.8333, 0.0, 0.4627], ["C", 0.6667, 0.1667, 0.4627], ["C", 0.8333, 0.5, 0.4627], ["C", 0.0, 0.8333, 0.4627], ["C", 0.0, 0.3333, 0.4627], ["Si", 0.1667, 0.6667, 0.4226], ["Si", 0.3333, 0.0, 0.4226], ["Si", 0.1667, 0.1667, 0.4226], ["Si", 0.3333, 0.5, 0.4226], ["Si", 0.5, 0.8333, 0.4226], ["Si", 0.5, 0.3333, 0.4226], ["Si", 0.6667, 0.6667, 0.4226], ["Si", 0.8333, 0.0, 0.4226], ["Si", 0.6667, 0.1667, 0.4226], ["Si", 0.8333, 0.5, 0.4226], ["Si", 0.0, 0.8333, 0.4226], ["Si", 0.0, 0.3333, 0.4226], ["C", 1.0, 0.5, 0.4093], ["C", 0.1667, 0.8333, 0.4093], ["C", 0.0, 0.0, 0.4093], ["C", 0.1667, 0.3333, 0.4093], ["C", 0.3333, 0.6667, 0.4093], ["C", 0.3333, 0.1667, 0.4093], ["C", 0.5, 0.5, 0.4093], ["C", 0.6667, 0.8333, 0.4093], ["C", 0.5, 1.0, 0.4093], ["C", 0.6667, 0.3333, 0.4093], ["C", 0.8333, 0.6667, 0.4093], ["C", 0.8333, 0.1667, 0.4093], ["Si", 1.0, 0.5, 0.369], ["Si", 0.1667, 0.8333, 0.369], ["Si", 0.0, 0.0, 0.369], ["Si", 0.1667, 0.3333, 0.369], ["Si", 0.3333, 0.6667, 0.369], ["Si", 0.3333, 0.1667, 0.369], ["Si", 0.5, 0.5, 0.369], ["Si", 0.6667, 0.8333, 0.369], ["Si", 0.5, 1.0, 0.369], ["Si", 0.6667, 0.3333, 0.369], ["Si", 0.8333, 0.6667, 0.369], ["Si", 0.8333, 0.1667, 0.369], ["C", 0.1667, 0.6667, 0.3555], ["C", 0.3333, 0.0, 0.3555], ["C", 0.1667, 0.1667, 0.3555], ["C", 0.3333, 0.5, 0.3555], ["C", 0.5, 0.8333, 0.3555], ["C", 0.5, 0.3333, 0.3555], ["C", 0.6667, 0.6667, 0.3555], ["C", 0.8333, 0.0, 0.3555], ["C", 0.6667, 0.1667, 0.3555], ["C", 0.8333, 0.5, 0.3555], ["C", 0.0, 0.8333, 0.3555], ["C", 0.0, 0.3333, 0.3555], ["H", 0.1667, 0.6667, 0.3328], ["H", 0.3333, 0.0, 0.3328], ["H", 0.1667, 0.1667, 0.3328], ["H", 0.3333, 0.5, 0.3328], ["H", 0.5, 0.8333, 0.3328], ["H", 0.5, 0.3333, 0.3328], ["H", 0.6667, 0.6667, 0.3328], ["H", 0.8333, 0.0, 0.3328], ["H", 0.6667, 0.1667, 0.3328], ["H", 0.8333, 0.5, 0.3328], ["H", 0.0, 0.8333, 0.3328], ["H", 0.0, 0.3333, 0.3328], ["Si", 0.0023, 0.5011, 0.9982], ["Si", 0.1668, 0.8283, 0.9995], ["Si", 0.0012, 0.0009, 0.9991], ["Si", 0.1664, 0.3329, 0.9973], ["Si", 0.3362, 0.6684, 0.9997], ["Si", 0.3324, 0.167, 0.9978], ["Si", 0.5011, 0.5037, 0.9985], ["Si", 0.6693, 0.8439, 0.0005], ["Si", 0.4978, 0.9991, 0.0098], ["Si", 0.6632, 0.3347, 0.9991], ["Si", 0.8337, 0.6683, 0.9976], ["Si", 0.8352, 0.1702, 0.9995], ["C", 0.1672, 0.6643, 0.0136], ["C", 0.3306, 0.9997, 0.0135], ["C", 0.1672, 0.1665, 0.0127], ["C", 0.3324, 0.4993, 0.0126], ["C", 0.4995, 0.8334, 0.0152], ["C", 0.4975, 0.3341, 0.0127], ["C", 0.6674, 0.6713, 0.0123], ["C", 0.8368, 0.0046, 0.0138], ["C", 0.6661, 0.168, 0.0136], ["C", 0.8326, 0.4999, 0.0122], ["C", 0.0006, 0.8323, 0.0126], ["C", 0.0003, 0.3345, 0.013], ["Si", 0.1662, 0.6654, 0.0533], ["Si", 0.3317, 0.0002, 0.0543], ["Si", 0.1672, 0.1676, 0.0527], ["Si", 0.3327, 0.4992, 0.0527], ["Si", 0.4998, 0.8322, 0.055], ["Si", 0.4993, 0.3341, 0.0528], ["Si", 0.6675, 0.6677, 0.0527], ["Si", 0.8352, 0.0013, 0.0534], ["Si", 0.6678, 0.168, 0.0544], ["Si", 0.8336, 0.5008, 0.0526], ["Si", 0.9996, 0.8328, 0.0528], ["Si", 0.0011, 0.3339, 0.0529], ["C", 0.1667, 0.5, 0.0669], ["C", 0.3333, 0.8333, 0.0669], ["C", 0.1667, 1.0, 0.0669], ["C", 0.3333, 0.3333, 0.0669], ["C", 0.5, 0.6667, 0.0669], ["C", 0.5, 0.1667, 0.0669], ["C", 0.6667, 0.5, 0.0669], ["C", 0.8333, 0.8333, 0.0669], ["C", 0.6667, 1.0, 0.0669], ["C", 0.8333, 0.3333, 0.0669], ["C", 0.0, 0.6667, 0.0669], ["C", 0.0, 0.1667, 0.0669], ["Si", 0.1667, 0.5, 0.1072], ["Si", 0.3333, 0.8333, 0.1072], ["Si", 0.1667, 1.0, 0.1072], ["Si", 0.3333, 0.3333, 0.1072], ["Si", 0.5, 0.6667, 0.1072], ["Si", 0.5, 0.1667, 0.1072], ["Si", 0.6667, 0.5, 0.1072], ["Si", 0.8333, 0.8333, 0.1072], ["Si", 0.6667, 1.0, 0.1072], ["Si", 0.8333, 0.3333, 0.1072], ["Si", 0.0, 0.6667, 0.1072], ["Si", 0.0, 0.1667, 0.1072], ["C", 0.1667, 0.6667, 0.1206], ["C", 0.3333, 0.0, 0.1206], ["C", 0.1667, 0.1667, 0.1206], ["C", 0.3333, 0.5, 0.1206], ["C", 0.5, 0.8333, 0.1206], ["C", 0.5, 0.3333, 0.1206], ["C", 0.6667, 0.6667, 0.1206], ["C", 0.8333, 0.0, 0.1206], ["C", 0.6667, 0.1667, 0.1206], ["C", 0.8333, 0.5, 0.1206], ["C", 0.0, 0.8333, 0.1206], ["C", 0.0, 0.3333, 0.1206], ["Si", 0.1667, 0.6667, 0.1608], ["Si", 0.3333, 0.0, 0.1608], ["Si", 0.1667, 0.1667, 0.1608], ["Si", 0.3333, 0.5, 0.1608], ["Si", 0.5, 0.8333, 0.1608], ["Si", 0.5, 0.3333, 0.1608], ["Si", 0.6667, 0.6667, 0.1608], ["Si", 0.8333, 0.0, 0.1608], ["Si", 0.6667, 0.1667, 0.1608], ["Si", 0.8333, 0.5, 0.1608], ["Si", 0.0, 0.8333, 0.1608], ["Si", 0.0, 0.3333, 0.1608], ["C", 1.0, 0.5, 0.1741], ["C", 0.1667, 0.8333, 0.1741], ["C", 0.0, 0.0, 0.1741], ["C", 0.1667, 0.3333, 0.1741], ["C", 0.3333, 0.6667, 0.1741], ["C", 0.3333, 0.1667, 0.1741], ["C", 0.5, 0.5, 0.1741], ["C", 0.6667, 0.8333, 0.1741], ["C", 0.5, 1.0, 0.1741], ["C", 0.6667, 0.3333, 0.1741], ["C", 0.8333, 0.6667, 0.1741], ["C", 0.8333, 0.1667, 0.1741], ["Si", 1.0, 0.5, 0.2144], ["Si", 0.1667, 0.8333, 0.2144], ["Si", 0.0, 0.0, 0.2144], ["Si", 0.1667, 0.3333, 0.2144], ["Si", 0.3333, 0.6667, 0.2144], ["Si", 0.3333, 0.1667, 0.2144], ["Si", 0.5, 0.5, 0.2144], ["Si", 0.6667, 0.8333, 0.2144], ["Si", 0.5, 1.0, 0.2144], ["Si", 0.6667, 0.3333, 0.2144], ["Si", 0.8333, 0.6667, 0.2144], ["Si", 0.8333, 0.1667, 0.2144], ["C", 0.1667, 0.6667, 0.2278], ["C", 0.3333, 0.0, 0.2278], ["C", 0.1667, 0.1667, 0.2278], ["C", 0.3333, 0.5, 0.2278], ["C", 0.5, 0.8333, 0.2278], ["C", 0.5, 0.3333, 0.2278], ["C", 0.6667, 0.6667, 0.2278], ["C", 0.8333, 0.0, 0.2278], ["C", 0.6667, 0.1667, 0.2278], ["C", 0.8333, 0.5, 0.2278], ["C", 0.0, 0.8333, 0.2278], ["C", 0.0, 0.3333, 0.2278], ["H", 0.1667, 0.6667, 0.2506], ["H", 0.3333, 0.0, 0.2506], ["H", 0.1667, 0.1667, 0.2506], ["H", 0.3333, 0.5, 0.2506], ["H", 0.5, 0.8333, 0.2506], ["H", 0.5, 0.3333, 0.2506], ["H", 0.6667, 0.6667, 0.2506], ["H", 0.8333, 0.0, 0.2506], ["H", 0.6667, 0.1667, 0.2506], ["H", 0.8333, 0.5, 0.2506], ["H", 0.0, 0.8333, 0.2506], ["H", 0.0, 0.3333, 0.2506], ["O", 0.3542, 0.8961, 0.9141], ["P", 0.7366, 0.1824, 0.6903], ["La", 0.9634, 0.1488, 0.9313], ["O", 0.1175, 0.7458, 0.7346], ["La", 0.9366, 0.8244, 0.6522], ["La", 0.8004, 0.1628, 0.7727], ["O", 0.7424, 0.934, 0.7603], ["La", 0.1101, 0.6015, 0.8289], ["O", 0.1804, 0.8229, 0.9657], ["O", 0.24, 0.0629, 0.828], ["O", 0.2114, 0.4021, 0.8574], ["La", 0.9943, 0.1962, 0.65], ["O", 0.5174, 0.311, 0.8567], ["O", 0.8214, 0.1759, 0.9653], ["O", 0.1426, 0.9435, 0.8754], ["O", 0.8174, 0.1432, 0.6183], ["O", 0.6032, 0.0794, 0.8426], ["O", 0.116, 0.7528, 0.7881], ["O", 0.8, 0.627, 0.6171], ["O", 0.4941, 0.9967, 0.6194], ["La", 0.5727, 0.8695, 0.6528], ["O", 0.3318, 0.1511, 0.9635], ["O", 0.3967, 0.7746, 0.7732], ["P", 0.0229, 0.7248, 0.7614], ["O", 0.731, 0.0542, 0.9085], ["O", 0.3494, 0.8249, 0.6734], ["O", 0.0438, 0.0472, 0.681], ["O", 0.3609, 0.6895, 0.966], ["O", 0.6835, 0.7598, 0.8489], ["La", 0.8215, 0.4538, 0.929], ["O", 0.7046, 0.7329, 0.6762], ["O", 0.3567, 0.6823, 0.6195], ["La", 0.3278, 0.7254, 0.7197], ["O", 0.8836, 0.8808, 0.9083], ["O", 0.5081, 0.5085, 0.9641], ["O", 0.9829, 0.4858, 0.6173], ["O", 0.206, 0.2521, 0.9014], ["O", 0.9868, 0.8484, 0.8323], ["La", 0.8565, 0.694, 0.8727], ["P", 0.3827, 0.6255, 0.7797], ["P", 0.6566, 0.4838, 0.6332], ["O", 0.3376, 0.169, 0.6184], ["O", 0.0113, 0.6737, 0.9126], ["P", 0.5923, 0.6535, 0.7012], ["O", 0.7449, 0.2302, 0.7215], ["O", 0.4406, 0.5406, 0.691], ["O", 0.9968, 0.9977, 0.9646], ["O", 0.0022, 0.013, 0.6186], ["O", 0.652, 0.3186, 0.9649], ["O", 0.9961, 0.6761, 0.6746], ["La", 0.3818, 0.9701, 0.8007], ["O", 0.6747, 0.5368, 0.909], ["O", 0.3606, 0.3403, 0.8001], ["La", 0.1045, 0.9082, 0.929], ["O", 0.5539, 0.2102, 0.9123], ["O", 0.3085, 0.833, 0.8379], ["La", 0.3584, 0.0403, 0.6531], ["O", 0.9072, 0.5221, 0.8567], ["La", 0.7815, 0.8047, 0.7977], ["La", 0.4398, 0.3357, 0.9278], ["O", 0.683, 0.5268, 0.8123], ["La", 0.5415, 0.3953, 0.7669], ["P", 0.2101, 0.3918, 0.8902], ["La", 0.2147, 0.6487, 0.929], ["La", 0.1181, 0.256, 0.81], ["O", 0.8518, 0.0443, 0.8116], ["O", 0.6628, 0.8735, 0.967], ["La", 0.4183, 0.0548, 0.8722], ["O", 0.1672, 0.3479, 0.6191], ["O", 0.8951, 0.5677, 0.7597], ["La", 0.874, 0.949, 0.7237], ["O", 0.2843, 0.5524, 0.8055], ["O", 0.6633, 0.6017, 0.723], ["O", 0.3693, 0.2684, 0.7348], ["O", 0.5296, 0.639, 0.7861], ["O", 0.8541, 0.3154, 0.674], ["O", 0.0445, 0.0905, 0.8522], ["O", 0.5847, 0.1213, 0.6777], ["La", 0.567, 0.0477, 0.9406], ["O", 0.0105, 0.1842, 0.7458], ["P", 0.1047, 0.9887, 0.8468], ["La", 0.7163, 0.337, 0.8299], ["O", 0.6863, 0.8255, 0.6174], ["La", 0.1551, 0.613, 0.6498], ["La", 0.2191, 0.3233, 0.7189], ["O", 0.9622, 0.3546, 0.8077], ["La", 0.6757, 0.7264, 0.9339], ["O", 0.1572, 0.3217, 0.9633], ["O", 0.1398, 0.5184, 0.6994], ["O", 0.0075, 0.5052, 0.9638], ["O", 0.5771, 0.784, 0.7123], ["O", 0.8299, 0.6669, 0.963], ["O", 0.6605, 0.3524, 0.6172], ["La", 0.4837, 0.4936, 0.8383], ["O", 0.5275, 0.4952, 0.6177], ["O", 0.3509, 0.5234, 0.9021], ["O", 0.9645, 0.8319, 0.7602], ["O", 0.1605, 0.8339, 0.6214], ["La", 0.7619, 0.9985, 0.8587], ["O", 0.0757, 0.393, 0.9027], ["La", 0.9175, 0.5123, 0.7096], ["O", 0.5926, 0.204, 0.7854], ["O", 0.7774, 0.0613, 0.6864], ["O", 0.3163, 0.5326, 0.7526]]}, "definitions": "The barrier for holes is the channel's valence edge less the insulator's, and that for electrons is the insulator's conduction edge less the channel's. By our own rule, the glass's valence edge passes over one filled level for every 20 anions, which in oxides usually puts it 0.2 to 0.7 eV under the highest, and with nitrogen can put it further. Its conduction edge passes over up to as many empty levels that are spread over fewer than ten atoms.", "run_times": ["r²SCAN and HSE06 on the channel's crystal (8 atoms): 8 s on 16 vCPUs (Intel Xeon).", "melt, quench and vibrations of the glass with PET-MAD, 6 runs (97 atoms): 1,382 to 1,600 s each on 4 vCPUs (Intel Xeon).", "r²SCAN relaxation of the glass in the DFT code, 6 runs (97 atoms): 330 to 1,304 s each on 16 vCPUs (Intel Xeon).", "levels of the glass in the DFT code, once with HSE06 and twice with dielectric-dependent PBE0, 6 runs (97 atoms): 269 to 542 s each on 16 vCPUs (AMD EPYC, Intel Xeon).", "melt and quench of the insulator on the channel with PET-MAD, 10 runs (272 atoms): 745 to 1,387 s each on 16 vCPUs (AMD EPYC, Intel Xeon).", "r²SCAN relaxation of the stack in the DFT code, 10 runs (368 atoms): 270 to 1,021 s each on 16 vCPUs (AMD EPYC, Intel Xeon)."]}